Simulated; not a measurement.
{"stack_from_the_bottom_up": "Al-terminated CuAl2(110) | about 7.5 C atoms per nm² | Al2-terminated CuAl2(110)", "subject": "The electrical resistance and the adhesion of a join that holds foreign atoms, such as an etch, a precursor or the air leaves, as at the floor of a via in a chip's wiring.", "series": ["Conductors on both sides of about 7.5 C atoms per nm² (what changes is the conductor)", "C between two crystals of Al-terminated CuAl2(110) (what changes is its amount)", "About 7.5 foreign atoms per nm² between two crystals of Al-terminated CuAl2(110) (what changes is their element)"], "method": {"structure": "Plane-wave PAW r²SCAN in our DFT code, at 0 K, with a smooth cutoff centred on 450 eV and no spin–orbit coupling. The slab has 113 atoms and 61 Å², with vacuum beyond it and a dipole correction. Its crystals share one plane lattice, at which each bulk was relaxed along the normal. Each lead's outer planes keep that bulk's spacing, and the upper ones move as one block. The rest was relaxed with 12 k-points in the plane and 0.2 eV of Gaussian smearing, without spin.", "search": "The learned potentials PET-MAD-XS and PET-MAD proposed forms, in 2,700 relaxations and short anneals. Those varied each crystal's translation and twin, the foreign atoms' places, those of a compound's unlike atoms, and the number of each lead's atoms at its face (by whole formula units), which come from or go to its bulk. The first, independent searches ended 0.10, 0.20, 0.23 and 0.30 J/m² over PET-MAD's lowest, and others went on from their forms, so a lower one may well exist. r²SCAN relaxed 12 forms, and the lowest that kept both leads' crystals whole is given, whose start PET-MAD had put 0.05 J/m² over its own. The faces, their orientation and the repeat were chosen, and the foreign atoms were kept at the join and from forming a gas's molecules, so their loss wasn't tried.", "resistance": "Landauer transmission at zero bias between two semi-infinite perfect crystals, from plane-wave PAW DFT in our DFT code, in r²SCAN, PBEsol and LAK (the meta-GGA of Lebeda, Aschebrock and Kümmel), all on one structure. The junction's potential comes from a slab of 200 atoms, with about 15 Å or more of each crystal, k-points that span 38 Å or more, a Gaussian smearing of 0.1 eV and no search for lower electronic states. Each crystal's potential comes from a bulk run of its own. The plane waves fade out smoothly around 450 eV in r²SCAN, 390 eV in PBEsol and 570 eV in LAK. The conductance per area, G, is averaged over the electrons' energies at 300 K, with the atoms at rest, and is summed over 631 inequivalent k-points in r²SCAN, which the program refined. With G₁ and G₂ the perfect crystals' ballistic conductances, the specific resistance is 1/G − (1/G₁ + 1/G₂)/2, a formula that takes the arriving electrons' directions to be randomised. 1 fΩ m² is 10⁻¹⁵ Ω m².", "adhesion": "The work of separation is the least that was found for a cut at the join, with the foreign atoms free to take any place on either face, so a fast crack may need more. The leads' atoms only relax after each such move, though that can rebuild a face. None comes from or goes to the bulk on parting, so the faces keep any vacancies of the join. The potentials relaxed 1,286 partings, and r²SCAN their best 6. Those came from two independent searches, whose works differed by 0.20 J/m² (9.3%). They tried other places for the foreign atoms only in cuts that ran among them or within about a plane of the nearest, though then from any depth, and only relaxed the other cuts. Each half keeps the stack's plane lattice, and was shaken and relaxed by r²SCAN, with no other search for reconstructions. The energies are single points with 28 k-points and 0.15 eV of smearing, extrapolated to none, each with a search for lower electronic states, which tries other magnetic orders in r²SCAN only. PBEsol and RPBE use r²SCAN's structures, scaled evenly to their own mean volume of the two leads."}, "checks_and_errors": {"resistance": "This method missed its lab check. On sharp joins of 27 pairs of elemental metals, the main method differed from the resistances measured in cold, mostly sputtered multilayers by a factor of 1.8 on average, with 16 too high, and several off by over threefold. A magnet counted by a quarter of the sum of its two spins' resistances. Without the 4 pairs that mix most in those samples the mean factor was 1.6. Where two pairs' measurements differ by over 75%, it ordered them rightly 83% of the time. Through a layer of h-BN it was many orders of magnitude under the one measurement, whose transferred sheet may not have been in clean contact. We found no usable measurement for a conducting liner, a residue or a compound's join. As a second code, SIESTA with TBtrans repeated 88 of our smaller junctions in PBEsol, on the same structures and by the same formula. Of those, 53 had a liner or residue, and 81 were drawn at random. It gave no result on 2 more. It hadn't finished 2 more. Our DFT code's whole resistance differed from SIESTA's by a median 1.9%, and by at most 17%.", "adhesion": "Works of adhesion missed our lab check, on 12 similar pairs, nearly all with Cu. Clean cells at 0 K differed from the measurements, most of which were made hot, by 99% of their size on average (10 too high).", "our_tests_of_these_stacks": "In 12 stacks, longer leads with refined k-points moved the resistance by under 4%, but by 9% through graphene. In eight, denser k-points moved the work by under 1%. The structure is far less sure. Nearly tied forms have differed twofold in resistance. In ten such joins a repeat of 1.6 to 2 times the area, with nearly the same amount, changed the resistance by a median 11% and by up to 33%. It changed the work by a median 11% and by up to 43%, except that the weakest join's doubled. Those changes include any misses of the searches. In 12 drawn at random, a search of twice the effort from another seed ended over 0.01 J/m² lower twice and higher twice, by up to 0.09 J/m² (about 4% of a typical work). ", "limits": "A join with foreign atoms is in the lowest form that was found with the conductors' faces free to rearrange, and not as a process would leave it. Leads of one conductor are aligned or twinned, so their clean join has no ordinary grain boundary and little or no resistance, whereas two conductors' has its own. The repeat is too small for wide islands. Semilocal functionals can make an oxide or a halide conduct too well."}, "layers_in_r²SCAN": {"lower CuAl2": {"crystal": "θ phase", "surface_cells": 3, "principal_strains_in_the_plane_percent": [0.0, 0.0], "strain_along_the_normal_percent": 0.0}, "C": {"atoms": {"C": 5}, "atoms_per_nm2": 8.2, "range_of_their_heights_A": 1.14}, "upper CuAl2": {"crystal": "θ phase", "surface_cells": 3, "principal_strains_in_the_plane_percent": [0.0, 0.0], "strain_along_the_normal_percent": 0.0, "least_angle_between_its_closest_rows_and_those_of_the_crystal_below_deg": 0}, "the_conductor's_atoms_at_the_join_beyond_two_perfect_faces": 6}, "resistance": {"by_method": {"r²SCAN": {"specific_resistance_fOhm_m2": 2.87, "conductance_per_fOhm_m2": 0.251, "perfect_crystal's_ballistic_conductance_per_fOhm_m2": 0.893, "percent_of_channels_reflected": 71.9, "program's_estimate_of_the_k_sum's_error_in_the_conductance_percent": 0.8}, "PBEsol": {"specific_resistance_fOhm_m2": 2.56, "conductance_per_fOhm_m2": 0.2744, "perfect_crystal's_ballistic_conductance_per_fOhm_m2": 0.92, "percent_of_channels_reflected": 70.2, "program's_estimate_of_the_k_sum's_error_in_the_conductance_percent": 0.8}, "LAK": {"specific_resistance_fOhm_m2": 2.96, "conductance_per_fOhm_m2": 0.2441, "perfect_crystal's_ballistic_conductance_per_fOhm_m2": 0.879, "percent_of_channels_reflected": 72.2, "program's_estimate_of_the_k_sum's_error_in_the_conductance_percent": 0.8}}, "range_across_methods_as_percent_of_their_mean": 14.4, "what_it_adds_to_a_via_of_10_by_10_nm_in_r²SCAN_ohm": 28.7}, "adhesion": {"the weakest cut": {"work_of_separation_J_m2": {"r²SCAN": 2.11, "PBEsol": 2.29, "RPBE": 1.62}, "C_atoms_on_each_half": {"lower": 0, "upper": 5}, "outer_layers_of_each_relaxed_half_ending_at_its_face": {"lower": "6 Al / 3 Al / 6 Cu + 3 Al / 1 Cu", "upper": "3 Al / 10 Al + 5 C + 1 Cu (over 2.9 Å)"}, "work_functions_of_the_parted_faces_in_r²SCAN_eV": {"lower half": 4.28, "upper half": 3.84}}}, "other_low_forms": [{"r²SCAN_energy_over_the_given_form_J_m2": 0.013, "r²SCAN_specific_resistance_fOhm_m2": 2.91}, {"r²SCAN_energy_over_the_given_form_J_m2": 0.035, "r²SCAN_specific_resistance_fOhm_m2": 2.52}], "with_copper_for_comparison": {"Cu(111) | about 7.5 C atoms per nm² | Cu(111)": {"specific_resistance_fOhm_m2": {"r²SCAN": 0.567, "PBEsol": 0.557, "LAK": 0.581}, "work_of_separation_J_m2": {"r²SCAN": 2.4, "PBEsol": 2.69, "RPBE": 1.56}}}, "bonds_and_charges_in_r²SCAN": {"C": {"its_atoms": {"C": {"atoms": 5}}, "their_neighbours": {"C-C": {"shortest_A": 3.1}, "C-Al": {"shortest_A": 1.97, "within_2.36_A": {"for_each_atom": 5.4, "mean_A": 2.07}}, "C-Cu": {"shortest_A": 3.17}}, "the_leads'_atoms_within_its_range_of_heights": {"Al": {"atoms": 2}}, "the_leads'_atoms_that_it_touches_beyond_that_range": {"Al": {"atoms": 13}}}, "the leads' deeper relaxed planes": {"lower CuAl2": {"Al": {"atoms": 12}, "Cu": {"atoms": 6}}, "upper CuAl2": {"Cu": {"atoms": 7}, "Al": {"atoms": 12}}}}, "notes": ["From the bottom up, the repeat's layers of atoms around the C are 3 Al / 6 Cu + 3 Al (over 1.1 Å) / 5 Al + 2 C + 1 Cu (over 1.2 Å) / 5 Al + 3 C (over 0.8 Å) / 1 Cu / 3 Al / 6 Cu + 3 Al (over 1.2 Å), with 1.1, 2.1, 1.6, 1.1, 0.6 and 1.1 Å between their mean heights. The plane there that the fewest bonds between the leads' atoms cross has 53% as many as in the lower crystal, counting a bond as fading from 2.63 to 2.94 Å.", "On parting, 6 Al of the leads moved by over 1 Å (up to 2.4), and the work includes whatever that rebuilding gains."], "structure": {"about": "The relaxed slab. Its first 21 atoms and its next 27 are perfect crystal, which the lower and the upper lead continue.", "cell_A": [[8.357, 0.0, 0.0], [-4.0471, 7.3117, 0.0], [0.0, 0.0, 39.0]], "atoms_A": [["Al", 5.603, 0.054, 10.744], ["Al", -2.666, 4.929, 10.744], ["Al", 1.469, 2.492, 10.744], ["Al", 2.85, 0.109, 9.392], ["Al", 2.937, 4.983, 9.392], ["Al", -1.285, 2.546, 9.392], ["Al", 4.222, 2.437, 9.392], ["Al", 0.0, 0.0, 9.392], ["Al", 0.088, 4.874, 9.392], ["Al", 1.469, 2.492, 8.041], ["Al", 5.603, 0.054, 8.041], ["Al", -2.666, 4.929, 8.041], ["Cu", 1.425, 0.054, 7.27], ["Cu", 1.512, 4.929, 7.27], ["Cu", 5.647, 2.492, 7.27], ["Cu", -0.555, 6.147, 7.27], ["Cu", 3.58, 3.71, 7.27], ["Cu", -0.642, 1.273, 7.27], ["Al", 3.536, 1.273, 6.5], ["Al", 3.624, 6.147, 6.5], ["Al", -0.599, 3.71, 6.5], ["Cu", 0.075, 3.334, 26.324], ["Cu", 4.21, 0.897, 26.324], ["Cu", 4.297, 5.772, 26.324], ["Cu", -1.992, 4.553, 26.324], ["Cu", 2.142, 2.116, 26.324], ["Cu", 2.23, 6.99, 26.324], ["Al", -1.949, 6.99, 27.095], ["Al", 2.186, 4.553, 27.095], ["Al", 6.321, 2.116, 27.095], ["Al", 0.805, 6.936, 28.446], ["Al", 4.94, 4.499, 28.446], ["Al", 0.717, 2.061, 28.446], ["Al", -0.567, 4.607, 28.446], ["Al", 3.567, 2.17, 28.446], ["Al", 3.655, 7.045, 28.446], ["Al", 2.186, 4.553, 29.798], ["Al", 6.321, 2.116, 29.798], ["Al", -1.949, 6.99, 29.798], ["Cu", 2.142, 2.116, 30.568], ["Cu", 2.23, 6.99, 30.568], ["Cu", -1.992, 4.553, 30.568], ["Cu", 0.075, 3.334, 30.568], ["Cu", 4.21, 0.897, 30.568], ["Cu", 4.297, 5.772, 30.568], ["Al", 0.119, 5.772, 31.338], ["Al", 4.254, 3.334, 31.338], ["Al", 0.031, 0.897, 31.338], ["Al", 5.577, 0.089, 16.231], ["Al", -2.791, 5.031, 16.608], ["Al", 1.529, 2.457, 16.477], ["Cu", 1.492, 4.885, 15.822], ["Cu", 5.657, 2.567, 15.721], ["Cu", 1.418, 0.058, 15.665], ["Cu", 3.578, 3.742, 15.541], ["Cu", -0.644, 1.279, 15.961], ["Cu", -0.589, 6.125, 15.82], ["Al", 3.642, 6.178, 14.955], ["Al", -0.621, 3.703, 14.819], ["Al", 3.518, 1.309, 14.867], ["Al", 0.864, 6.177, 13.656], ["Al", 5.033, 3.783, 13.547], ["Al", 0.746, 1.297, 13.625], ["Al", 6.3, 1.241, 13.66], ["Al", -1.956, 6.127, 13.597], ["Al", 2.102, 3.641, 13.565], ["Al", 3.526, 1.276, 12.221], ["Al", 3.628, 6.139, 12.276], ["Al", -0.601, 3.714, 12.163], ["Cu", -0.55, 6.166, 11.511], ["Cu", 3.577, 3.711, 11.478], ["Cu", -0.653, 1.256, 11.525], ["Cu", 1.516, 4.951, 11.514], ["Cu", 5.643, 2.473, 11.492], ["Cu", 1.416, 0.055, 11.48], ["Al", 0.959, 3.002, 19.415], ["Al", 1.06, 6.92, 20.116], ["Al", -1.864, 4.822, 19.493], ["Al", 2.893, 4.381, 17.885], ["Al", 0.327, 5.513, 18.095], ["Al", 3.433, 1.548, 19.919], ["Al", -1.817, 6.876, 21.279], ["Al", 2.169, 4.615, 21.39], ["Al", 6.232, 2.108, 21.191], ["Cu", -1.98, 4.487, 22.0], ["Cu", 2.154, 2.07, 21.938], ["Cu", 2.284, 7.04, 22.256], ["Cu", 4.341, 5.822, 22.068], ["Cu", 0.071, 3.249, 21.906], ["Cu", 4.21, 0.849, 22.282], ["Al", 0.062, 0.915, 23.086], ["Al", 0.124, 5.68, 22.873], ["Al", 4.254, 3.348, 22.767], ["Al", 2.746, 0.82, 24.257], ["Al", 2.883, 5.67, 24.231], ["Al", -1.292, 3.337, 24.172], ["Al", -2.632, 5.772, 24.18], ["Al", 1.495, 3.322, 24.15], ["Al", 5.668, 1.013, 24.29], ["Al", 0.119, 5.763, 25.562], ["Al", 4.247, 3.336, 25.525], ["Al", 0.036, 0.904, 25.71], ["C", -0.885, 6.689, 19.361], ["C", 5.419, 1.519, 19.431], ["Cu", 0.093, 0.874, 20.668], ["Al", 4.824, 2.739, 18.009], ["Al", 3.845, 6.004, 19.654], ["C", 2.607, 2.349, 18.292], ["Al", 2.581, 0.355, 17.726], ["Cu", -0.695, 3.472, 17.309], ["C", 4.806, 4.74, 18.45], ["C", 1.889, 5.22, 19.387], ["Al", 7.194, 1.248, 18.516]]}, "run_times": ["r²SCAN relaxation of a bulk crystal, in our DFT code (6 atoms): 13 s on 16 vCPUs (AMD EPYC).", "r²SCAN relaxation of the bulk crystals on their common plane lattice, in our DFT code (6 atoms): 15 s on 16 vCPUs (AMD EPYC).", "search for the stack's forms with the learned potentials PET-MAD-XS and PET-MAD, 10 runs (113 to 116 atoms): 1,136 to 4,368 s each on 16 vCPUs (AMD EPYC).", "r²SCAN relaxation of the stack, in our DFT code, 12 runs (113 to 116 atoms): 147 to 639 s each on 16 vCPUs (AMD EPYC, AMD EPYC 9755, Intel Xeon, Intel Xeon 6975P-C, Intel Xeon Platinum 8488C).", "r²SCAN single point of a strained bulk crystal, in our DFT code (6 atoms): 23 s on 16 vCPUs (AMD EPYC).", "r²SCAN single point, in our DFT code, 3 runs (113 atoms): 33 to 39 s each on one H100.", "search for the weakest cut with the learned potentials PET-MAD-XS and PET-MAD, 2 runs (113 atoms): 309 to 676 s each on 16 vCPUs (AMD EPYC).", "r²SCAN relaxation of one of the parted halves, in our DFT code, 12 runs (48 to 65 atoms): 34 to 127 s each on 16 vCPUs (AMD EPYC, Intel Xeon, Intel Xeon 6975P-C).", "r²SCAN single point, in our DFT code, 2 runs (49 to 64 atoms): 254 to 539 s each on 16 vCPUs (AMD EPYC, Intel Xeon).", "PBEsol relaxation of a bulk crystal, in our DFT code (6 atoms): 15 s on 16 vCPUs (AMD EPYC).", "PBEsol single point, in our DFT code, 2 runs (49 to 64 atoms): 111 to 258 s each on 16 vCPUs (AMD EPYC, Intel Xeon 6975P-C).", "RPBE relaxation of a bulk crystal, in our DFT code (6 atoms): 29 s on 16 vCPUs (AMD EPYC).", "RPBE single point, in our DFT code, 2 runs (49 to 64 atoms): 133 to 277 s each on 16 vCPUs (AMD EPYC, Intel Xeon 6975P-C).", "PBEsol single point, in our DFT code (113 atoms): 25 s on one H100.", "RPBE single point, in our DFT code (113 atoms): 24 s on one H100.", "r²SCAN transmission in our DFT code, 4 runs (200 atoms): 57 to 189 s each on one H100.", "PBEsol transmission in our DFT code, 2 runs (200 atoms): 47 to 145 s each on one H100.", "LAK transmission in our DFT code, 2 runs (200 atoms): 79 to 249 s each on one H100."]}